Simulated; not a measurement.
{"material": "amorphous Al₄₂Si₃₃Sr₂₅ oxide", "family": "silicate glasses and oxynitrides", "design": {"base": "Al", "second": "Si", "second_percent": 33, "third": "Sr", "third_percent": 25, "fourth": null, "fourth_percent": 0, "nitrogen": 0}, "nominal_atomic_percent": {"Al": 16.54, "O": 60.63, "Si": 12.99, "Sr": 9.84}, "method": "One cell of this glass, which learned potentials quenched from the melt and DFT then relaxed. One cell's values scatter about the glass's. Springs kept the hot anions from pairing. So fast a quench leaves more disorder than a real glass has, and the composition may really crystallise or unmix. VASP then calculated the cells in r²SCAN+rVV10 at one k-point, without spin. A cell counts as relaxed if no force is over 0.15 eV/Å. A learned potential proposes how the ions follow a strain or a field, and directions in which it slides are pinned. That can leave one cell's modulus a fifth too high. The moduli are Voigt's averages, an upper bound. Neighbours are counted within 1.32 times the cation's usual distance to its three nearest anions, and their means are over the cations. The mean bond length averages each kind of bond's median. The formation energy is from the elements' crystals and molecules, whose runs had their own cutoff and k-meshes, with no correction. The electrons' responses are plain r²SCAN's. The spectrum is of independent electrons on a finer mesh, with the empty bands raised by HSE06's shift. Tauc's line is fitted where α is 30,000 to 200,000 per cm, and no gap is given where it ends well below the cells' lowest transitions. The index is at 633 nm, from ε∞ in a finite field, with that spectrum's dispersion.", "check_against_measurements": {"summary": "Against measurements on dense films and bulk glasses of oxides and oxynitrides, this method's mean error, and its root-mean-square error in a change, were: density 1% low and 5% (45 cases); Young's modulus 18% low and 21% (29 cases); index 1% high and 3% (34 cases); dielectric constant κ 3% low and 37% (76 cases); Tauc gap 13% low and 23% (31 cases, and 1 with no value). Over amorphous materials of all sorts, they were 1% high and 2% for 50 bond lengths, and 1% high and 13% for 53 coordination numbers. No formation energy or thermal conductivity was compared.", "properties": {"density": {"bar": "met", "least_change_taken_as_resolved": "12%"}, "Young's modulus": {"bar": "missed, with an error in a change of 21% (23% among films), against a bar of 11% and 64% for predicting no change", "least_change_taken_as_resolved": "26%"}, "refractive index": {"bar": "missed, with an error in a change of 4.1% among films, against a bar of 3.5% and 19% for predicting no change", "least_change_taken_as_resolved": "7%"}, "dielectric constant κ": {"bar": "missed, with an error in a change of 37% (45% among films), against a bar of 15% and 90% for predicting no change", "least_change_taken_as_resolved": "45%"}, "Tauc gap": {"bar": "missed, with an error in a change of 23%, against a bar of 9% and 39% for predicting no change", "least_change_taken_as_resolved": "26%"}, "mean bond length": {"bar": "missed, with an error in a change of 2.7% among films, against a bar of 2% and 22% for predicting no change", "least_change_taken_as_resolved": "4%"}, "mean coordination number": {"bar": "missed, with an error in a change of 13% (15% among films), against a bar of 10% and 69% for predicting no change", "least_change_taken_as_resolved": "17%"}}}, "atoms_in_the_cell": {"Al": 16, "O": 60, "Si": 13, "Sr": 10}, "density_g_per_cm3": 3.244, "youngs_modulus_gpa": 77.53, "mean_coordination": 4.846, "mean_bond_length_angstrom": 2.055, "formation_energy_ev_per_atom": -3.213, "static_dielectric_constant": 8.568, "refractive_index": 1.618, "tauc_gap_ev": 6.161, "bulk_modulus_gpa": 55.435, "shear_modulus_gpa": 30.598, "electronic_dielectric_constant": 2.579, "hse06_gap_between_levels_at_gamma_ev": 5.288, "failures": [], "structure_from_the_learned_potential": {"cubic_cell_side_angstrom": 11.088, "positions_angstrom": {"Al": [[3.97, 9.436, 3.081], [1.86, 3.494, 9.812], [3.186, 0.944, 10.85], [1.095, 7.644, 3.079], [0.613, 6.961, 7.841], [6.788, 0.736, 0.848], [5.315, 2.587, 10.182], [2.219, 6.075, 5.17], [6.418, 3.572, 1.33], [3.747, 4.978, 0.394], [8.721, 2.035, 6.488], [3.317, 1.863, 7.746], [3.163, 3.035, 4.968], [9.309, 8.716, 3.044], [9.55, 8.734, 9.019], [4.979, 10.662, 9.048]], "O": [[2.346, 10.642, 10.36], [9.304, 10.74, 9.066], [6.979, 3.471, 2.97], [0.455, 0.164, 5.721], [10.388, 2.518, 6.246], [4.352, 6.124, 1.562], [4.776, 3.537, 0.521], [2.431, 4.543, 8.467], [4.087, 5.96, 10.014], [3.842, 0.206, 7.896], [3.243, 7.518, 5.422], [4.974, 0.79, 10.438], [3.365, 2.373, 9.553], [7.781, 3.144, 5.467], [7.505, 5.168, 7.467], [8.514, 4.505, 9.782], [0.619, 2.315, 9.932], [3.031, 1.263, 1.471], [0.865, 6.25, 6.281], [8.361, 0.316, 6.583], [5.677, 1.15, 2.116], [6.83, 10.158, 0.398], [4.365, 6.3, 7.471], [1.524, 2.395, 4.736], [6.809, 5.206, 0.919], [3.272, 4.708, 5.304], [6.243, 7.617, 0.396], [8.499, 0.832, 1.249], [3.809, 0.059, 3.638], [8.692, 1.584, 3.771], [2.13, 7.152, 8.731], [4.947, 9.136, 9.927], [4.169, 2.355, 6.29], [6.545, 11.081, 8.372], [9.766, 10.436, 3.075], [5.011, 8.874, 7.1], [6.426, 6.865, 2.956], [2.118, 4.379, 0.245], [10.733, 8.17, 3.914], [5.391, 9.086, 4.072], [4.454, 9.298, 1.402], [5.998, 3.534, 8.857], [7.991, 8.469, 4.262], [6.91, 2.37, 0.05], [8.663, 7.215, 9.492], [9.51, 4.174, 3.717], [10.555, 5.733, 8.498], [10.87, 8.529, 7.811], [9.179, 7.986, 1.506], [8.357, 2.623, 8.105], [2.318, 8.914, 3.041], [1.624, 1.867, 7.329], [10.807, 1.64, 2.132], [0.737, 7.499, 1.361], [8.155, 9.024, 7.766], [5.927, 7.018, 5.509], [1.493, 6.027, 3.583], [10.667, 8.608, 10.438], [10.221, 5.984, 0.065], [4.013, 2.679, 3.496]], "Si": [[8.033, 10.63, 8.007], [4.176, 1.338, 2.636], [5.645, 9.12, 0.332], [8.272, 3.171, 3.869], [5.952, 6.424, 1.475], [9.478, 5.836, 9.707], [3.217, 5.933, 8.648], [7.542, 3.97, 8.533], [10.412, 7.564, 0.574], [6.474, 7.883, 4.19], [4.539, 7.564, 6.34], [0.702, 1.731, 5.994], [9.459, 0.854, 2.526]], "Sr": [[9.453, 2.02, 10.393], [1.244, 0.086, 3.261], [0.813, 10.993, 8.672], [9.861, 5.018, 6.025], [2.533, 8.365, 10.991], [9.907, 9.488, 5.784], [6.381, 7.285, 8.804], [5.28, 11.016, 5.858], [5.667, 4.459, 5.934], [0.528, 4.09, 2.297]]}}, "structure_relaxed_by_dft": {"cubic_cell_side_angstrom": 11.046, "positions_angstrom": {"Al": [[3.964, 9.411, 3.064], [1.855, 3.515, 9.791], [3.111, 0.951, 10.816], [1.097, 7.607, 3.072], [0.608, 6.92, 7.819], [6.762, 0.73, 0.826], [5.264, 2.56, 10.12], [2.213, 6.045, 5.149], [6.437, 3.576, 1.25], [3.763, 4.986, 0.411], [8.66, 2.02, 6.415], [3.279, 1.864, 7.729], [3.161, 3.021, 4.943], [9.279, 8.677, 3.05], [9.48, 8.701, 8.991], [4.917, 10.609, 9.01]], "O": [[2.301, 10.575, 10.359], [9.266, 10.709, 8.982], [6.985, 3.411, 2.878], [0.452, 0.16, 5.725], [10.325, 2.524, 6.196], [4.395, 6.098, 1.594], [4.782, 3.54, 0.502], [2.423, 4.553, 8.445], [4.085, 5.983, 9.995], [3.748, 0.192, 7.885], [3.217, 7.502, 5.397], [4.904, 0.774, 10.402], [3.348, 2.384, 9.519], [7.728, 3.171, 5.423], [7.511, 5.15, 7.46], [8.508, 4.429, 9.756], [0.665, 2.298, 9.97], [3.003, 1.29, 1.481], [0.864, 6.218, 6.259], [8.276, 0.302, 6.511], [5.655, 1.073, 2.107], [6.838, 10.134, 0.301], [4.348, 6.295, 7.45], [1.528, 2.376, 4.716], [6.849, 5.209, 0.873], [3.267, 4.69, 5.306], [6.251, 7.607, 0.404], [8.455, 0.846, 1.273], [3.779, 0.062, 3.643], [8.706, 1.59, 3.803], [2.122, 7.166, 8.701], [4.909, 9.081, 9.88], [4.149, 2.336, 6.28], [6.477, 0.015, 8.331], [9.745, 10.392, 3.072], [4.968, 8.874, 7.079], [6.479, 6.825, 2.967], [2.127, 4.423, 0.246], [10.699, 8.125, 3.919], [5.372, 9.046, 4.057], [4.469, 9.293, 1.397], [5.957, 3.523, 8.804], [7.972, 8.465, 4.281], [6.882, 2.337, 11.042], [8.625, 7.158, 9.456], [9.472, 4.197, 3.681], [10.537, 5.683, 8.483], [10.804, 8.474, 7.787], [9.114, 7.929, 1.527], [8.3, 2.566, 8.049], [2.32, 8.872, 3.003], [1.588, 1.887, 7.323], [10.778, 1.643, 2.123], [0.717, 7.477, 1.364], [8.077, 8.982, 7.752], [5.907, 6.997, 5.509], [1.498, 5.99, 3.559], [10.583, 8.587, 10.412], [10.179, 5.943, 0.083], [4.05, 2.68, 3.496]], "Si": [[7.964, 10.599, 7.957], [4.169, 1.335, 2.631], [5.64, 9.102, 0.308], [8.244, 3.175, 3.833], [5.993, 6.407, 1.48], [9.445, 5.78, 9.679], [3.208, 5.942, 8.631], [7.52, 3.924, 8.505], [10.347, 7.532, 0.583], [6.467, 7.856, 4.194], [4.512, 7.557, 6.319], [0.686, 1.739, 5.977], [9.434, 0.856, 2.533]], "Sr": [[9.457, 1.942, 10.341], [1.245, 0.095, 3.254], [0.896, 10.815, 8.552], [9.801, 5.033, 5.981], [2.546, 8.317, 10.991], [9.867, 9.454, 5.771], [6.35, 7.235, 8.786], [5.24, 10.993, 5.84], [5.63, 4.449, 5.977], [0.501, 4.101, 2.227]]}}, "run_times": ["melt and quench on the learned potential PET-MAD-S 1.6 (with VASP's single points, to correct its pressure), 6 runs (97 to 104 atoms): 6,345 to 15,349 s each on 4 vCPUs (AMD EPYC).", "r²SCAN+rVV10 relaxation in VASP, 6 runs (97 to 104 atoms): 353 to 984 s each on 16 vCPUs (AMD EPYC, Intel Xeon).", "r²SCAN response to a field in VASP, 4 runs (99 to 104 atoms): 650 to 1,963 s each on 16 vCPUs (AMD EPYC, Intel Xeon).", "r²SCAN+rVV10 force constants in VASP, 4 runs (99 to 104 atoms): 605 to 729 s each on 16 vCPUs (AMD EPYC, Intel Xeon).", "r²SCAN+rVV10 elastic constants in VASP, 6 runs (97 to 104 atoms): 835 to 1,084 s each on 16 vCPUs (AMD EPYC, Intel Xeon).", "HSE06 levels in VASP, 4 runs (99 to 104 atoms): 130 to 241 s each on 16 vCPUs (AMD EPYC, Intel Xeon).", "r²SCAN optical spectrum in VASP, 4 runs (99 to 104 atoms): 412 to 779 s each on 16 vCPUs (AMD EPYC, Intel Xeon)."]}